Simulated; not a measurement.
{"title": "A matched pair for the selective deposition of Ru: Ru(tmm)(CO)₃, with AcOH as the inhibitor, on Ru(0001) and on SiOCH", "precursor": "Ru(tmm)(CO)₃ [tricarbonyl(trimethylenemethane)ruthenium]", "inhibitor": "AcOH [acetic acid]", "co-reactant": "H₂ [hydrogen]", "series": ["Selective deposition: each precursor, after AcOH [acetic acid], on two surfaces. The first is bare Ru(0001), and the second is methylated amorphous SiO₂ (a model of SiOCH), with 2.8 Si–CH₃ and 1.4 OH per nm²", "Selective deposition: Ru(tmm)(CO)₃ [tricarbonyl(trimethylenemethane)ruthenium], after each inhibitor, on two surfaces. The first is bare Ru(0001), and the second is methylated amorphous SiO₂ (a model of SiOCH), with 2.8 Si–CH₃ and 1.4 OH per nm²", "Selective deposition: Ru(tmm)(CO)₃ [tricarbonyl(trimethylenemethane)ruthenium], after AcOH [acetic acid], on two surfaces. The first is bare Ru(0001), and the second is each member in turn"], "method": "Plane-wave PAW DFT, on periodic slabs. Learned potentials quenched any glass and proposed the poses and paths, and r²SCAN+rVV10 refined the lowest, so it gives the structures, bond lengths and charges. The other functionals' energies are single points on those structures, with hybrids only where the slab has a gap. A lower pose or path may exist, and only a few sorts of first reaction were searched. On a layer those were up to three sorts at what is left of the surface, and one attack on the inhibitor.", "known_errors": "Such calculations failed our test of whether they predict a measured selectivity. A kinetic rule, which we fixed beforehand, turned their energies into a call of growth on one surface, on the other, or with no selectivity. It was right for 22 of 50 published cases (44%), where always saying “no selectivity” is right for 25. Of the 25 selective cases it got 6 and had 3 backwards, and it called 9 of the other 25 selective. Where all the functionals agreed it was right for 19 of 38. On 24 further cases it got 11, as does that same guess. This tests the slabs, the energies and that rule together, and says nothing of any one energy's accuracy. The simpler comparisons of rates that are given here weren't tested themselves, and neither they nor the methods' agreement should be read as a forecast of whether or where a film grows. Each surface is one small, ideal patch, which is taken to stay as it is. A rate is that of the most reactive site that was found, however scarce, so a face with few such sites can seem as reactive as one with many. Steps, grain boundaries, dirt, later reactions, the precursor's decomposition in the gas and the growth of nuclei are left out, so a ratio of first steps' rates isn't a film's selectivity. This method's transition states missed our check against measurements: r²SCAN+rVV10 put 18 of 19, mostly of small molecules on silicon and metals, lower against the gas than experiments do, and was off by 0.38 eV on average (76% of their mean size, or 3.7 decades in a rate at 250 °C), and rev-vdW-DF2 by 0.30 eV (59%). A second check judged r²SCAN+rVV10's mean errors by pass marks that we fixed beforehand. Its measurements are mostly of small molecules, and its desorptions mostly of weakly bound ones, near 200 K. The 55 free-energy barriers to desorption from metals were 22% off, mostly too high, which passes, but is no better than guessing one value for all (rev-vdW-DF2 was 30% off, mostly too low, and misses). Without Au and Ag r²SCAN+rVV10's error is 32%, which would miss. The 31 on bare oxides and graphite were 18% off, which passes (rev-vdW-DF2 was 29% off, and misses). The 20 prefactors of desorption were 1.5 decades off, mostly too high, which only just passes, but is no better than guessing one value for all. The 16 free-energy barriers to a first reaction on metals were 26% off, mostly too low, which misses (rev-vdW-DF2 was 26% off, mostly too low, and misses). The 14 free-energy barriers to a layer's decomposition on metals were 51% off, mostly too high, which misses, and is no better than guessing one value for all (rev-vdW-DF2 was 50% off, and misses). The worst was four times too high, in a perfect layer that left its fragments no free site, and 3 more layers gave no value. The 10 chances that a precursor reacts at a collision were 4.2 decades off, too high in 8, which misses, and is no better than guessing one value for all (rev-vdW-DF2 was 4.0 decades off, too high in 8, and misses). About half of those references are our estimates from the dose that saturates a face, whereas the calculation is for its best site. The 12 chances that H₂ or CH₄ reacts at a collision with a metal were 1.6 decades off, too high in 12, which passes (rev-vdW-DF2 was 1.0 decades off, too high in 10, and passes). The 43 full layers' densities were 27% off, which misses. On metals the outcome was right for 42 of 43 molecules that react on heating, and 18 of 27 that leave whole, which misses. Another 5 of its slowest cases hadn't ended. No rate was checked for a precursor of Mo, Ru or Hf, on a native oxide, or for any precursor on a layer. The SiOCH slab may not be in its lowest form. ", "definitions": "Energies are electronic ones, in eV, with no zero-point term. A binding energy, a top and a reaction energy count from the surface and the molecule apart, and are negative where they lie lower. A reaction's top is its highest saddle, or what stands in for one, and its products may lie higher still. Its barrier is that top above the whole molecule's bound state, as it's given. No barrier was searched between that state and the gas or a path's start, so the desorption barrier is taken as the binding's size. A reaction's values are those of the site where its path was followed, and its product may lie lower at another. A table of the fastest reaction's rates takes each method's own fastest at each temperature. But on a layer each reaction's way in from the gas was followed too, and gives the top where it's the harder step. A layer's loss counts from the intact layer, with any co-reactant apart. It's that of one of the better-held molecules, so a weaker one may go sooner, and the last ones later. A method that has no value for it is given r²SCAN+rVV10's in the fates. Those and the uptakes are a freshly dosed layer's, before any co-reactant. A star marks what is bound to the surface, and ·H a molecule or ligand that has taken up a hydrogen.", "rates": {"about": "Rates are by transition-state theory, from each named method's energies on r²SCAN+rVV10's structures, with a value for each temperature. The spread is the range of the methods' logarithms. rev-vdW-DF2 and optB88-vdW are close kin, so their agreement shows little. Gases are ideal, with their translation, rigid rotation, symmetry number and spin. Calculated vibrations are r²SCAN+rVV10's harmonic ones, of the whole molecule and of the surface's light atoms that it engages. A small imaginary one counts as real, and any under 50 cm⁻¹ is raised to that. Estimated vibrations come from a rule of ours, which turns a gas's rigid motions into soft vibrations and is fitted to calculated ones, so their prefactors are only typical ones. On 919 calculated states, most of them outside that fit, it misses the free energy's thermal part by 12% on average (about 13-fold in a rate at 280 °C), and by far more with bulky ligands, so it's shifted to match a like calculated state where there is one. For a bulky precursor that is bonded or reacting on an insulator's layer, that shift instead comes from fits of ours to how tightly its structure is held, made on about 4,000 calculated states. With each face left out in turn, they miss those states' thermal part by 5% on average (about threefold in a rate at 250 °C). They're less sure in the most crowded states, and at a top that is no saddle. On a conductor's layer the same fits are used, and are less sure, since they were made on insulators. They're corrected there by half of their mean miss on the clean face, for that precursor or else for others. Every site is taken to cover 0.2 nm², to match the calculated one, to ignore its neighbours and to trap each molecule that strikes it while it's empty. Desorption follows from that by detailed balance. “At once” marks a constant over kT/h, about 10¹³ s⁻¹, where this theory fails and no spread is given. A reaction's rate is how fast an unreacted site is converted for good, if that were its only reaction. A product can fall back until its by-product leaves, or until a further step uses it up, which is assumed to take a second. Only the time that a site spends unreacted is counted, so a rate can exceed that step's. A layer's group that leaves as a molecule counts as lost only once it's in the gas. An H atom that splits off an arriving molecule on a metal is assumed not to return. The rate includes the wait for a molecule, so it can't exceed the collisions, and methods that all reach that limit may still differ on the barrier. Tunnelling, other conformers and a weakly bound molecule's free gliding are left out, so the spread isn't the whole error. These are single steps on an ideal face, and not rates of growth.", "celsius": [150, 250, 350], "pressures_Pa": {"precursor": 10, "inhibitor": 100, "co-reactant": 100}}, "surfaces": {"Ru(0001)": {"is": "bare Ru(0001)", "work_function_eV": {"r²SCAN+rVV10": 5.15}}, "SiOCH": {"is": "methylated amorphous SiO₂ (a model of SiOCH), with 2.8 Si–CH₃ and 1.4 OH per nm²", "note": "This is one patch of 1.5 nm² of one glass, whose sites differ from each other and from other patches'. It has strained small rings, and hollows about 5 Å deep. Its methyls are all on top, where a real low-k film also has them inside, and often pores.", "slab's_band_edges_from_the_vacuum_eV": {"r²SCAN+rVV10": {"highest_filled": -7.73, "lowest_empty": -1.43}, "HSE06-D3(BJ)": {"highest_filled": -8.57, "lowest_empty": -1.24}}}}, "precursor_on_the_clean_surfaces": {"Ru(0001)": {"cell": "1.01 nm², 64 atoms before the gas, 3×3 k-points and 540 eV", "doubts": ["Some of these results are doubtful; see the notes after them."], "whole_molecule": {"held_by": "10 bonds between its C and the face's Ru, 3 bonds between its Ru and the face's Ru and 1 bond between its O and the face's Ru", "shortest_distances_Å": {"its C to the face's Ru": 2.0, "its Ru to the face's Ru": 2.66, "its O to the face's Ru": 2.19}, "its_most_stretched_bond": "Ru–C, by 61%", "bader_charge_of_the_bound_molecule_e": -1.39, "binding_energy_eV": {"r²SCAN+rVV10": -4.17, "rev-vdW-DF2": -3.54, "optB88-vdW": -3.2, "spread": "0.97 eV (23%)"}, "vibrations": "calculated", "desorption": {"log10_prefactor_per_second_at_250_C": 18.9, "log10_rate_constant_per_second": {"r²SCAN+rVV10": [-32.3, -22.5, -15.8], "rev-vdW-DF2": [-24.7, -16.3, -10.7], "optB88-vdW": [-20.7, -13.1, -8.0], "spread": [11.6, 9.4, 7.8]}}}, "fastest_reaction_by_r²SCAN+rVV10_at_250_C": {"equation": "Ru(tmm)(CO)₃ → C₇H₅O₃Ru* + H*, by C–H scission", "doubts": ["Its top is the highest structure on the lowest way through all that DFT's search calculated, and may be no true saddle.", "Some of these results are doubtful; see the notes after them."], "sort": "scission of one of its C–H bonds", "lengths_at_its_top_Å": {"C–H, parting": 1.57}, "bader_charge_of_the_gas's_atoms_at_its_end_e": -1.74, "barrier_eV": {"r²SCAN+rVV10": 0.26, "rev-vdW-DF2": 0.26, "optB88-vdW": 0.31, "spread": "0.05 eV (19%)"}, "top_eV": {"r²SCAN+rVV10": -3.91, "rev-vdW-DF2": -3.27, "optB88-vdW": -2.89, "spread": "1.02 eV (26%)"}, "reaction_energy_eV": {"r²SCAN+rVV10": -4.55, "rev-vdW-DF2": -3.88, "optB88-vdW": -3.49, "spread": "1.06 eV (23%)"}, "vibrations": "calculated", "log10_prefactor_per_second_at_250_C": 13.1, "notes_on_the_results": {"doubts": ["An approximate top stands in for its transition state, so its rate is rough."]}}, "log10_rate_of_the_fastest_reaction_per_site_per_second": {"r²SCAN+rVV10": [4.2, 4.2, 4.1], "rev-vdW-DF2": [4.2, 4.2, 4.1], "optB88-vdW": [4.2, 4.2, 4.1], "spread": [0.0, 0.0, 0.0]}, "other_reactions": [{"equation": "Ru(tmm)(CO)₃ → Ru(tmm)(CO)₂* + CO*", "doubts": ["Some of these results are doubtful; see the notes after them."], "r²SCAN+rVV10": {"reaction_energy_eV": -4.26}, "notes_on_the_results": {"doubts": ["At 250 °C its product mostly falls back.", "Its top has no imaginary vibration among the atoms that were moved, so it's very flat, or needs more of the face to move.", "Its reaction energy is that of a lower form of the product, to which no way was calculated."]}}], "notes_on_the_results": {"doubts": ["The bound molecule has a bond far longer than in the gas (Ru–C, by 61%), so it's only loosely called whole. Its binding, and the barriers that count from it, are those of a molecule that has already opened or partly come apart."]}}, "SiOCH": {"cell": "1.45 nm², 109 atoms before the gas, 1×1 k-points and 540 eV", "whole_molecule": {"held_by": "1 hydrogen bond between its O and the face's H", "shortest_distances_Å": {"its O to the face's H": 2.1}, "bader_charge_of_the_bound_molecule_e": 0.0, "binding_energy_eV": {"r²SCAN+rVV10": -0.62, "rev-vdW-DF2": -0.55, "optB88-vdW": -0.78, "HSE06-D3(BJ)": -0.7, "ωB97M-V": -0.64, "spread": "0.23 eV (37%)"}, "vibrations": "calculated", "desorption": {"log10_prefactor_per_second_at_250_C": 17.4, "log10_rate_constant_per_second": {"r²SCAN+rVV10": [11.4, 12.6, "at once"], "rev-vdW-DF2": [12.3, "at once", "at once"], "optB88-vdW": [9.5, 11.0, 12.0], "HSE06-D3(BJ)": [10.5, 11.8, 12.7], "ωB97M-V": [11.2, 12.4, "at once"], "spread": [2.8, null, null]}}}, "fastest_reaction_by_r²SCAN+rVV10_at_250_C": {"equation": "O–H* + Ru(tmm)(CO)₃ → O–Ru(CO)₃(tmm·H)*", "doubts": ["Some of these results are doubtful; see the notes after them."], "sort": "addition of the face's O–H to its tmm ligand and its Ru", "lengths_at_its_top_Å": {"O–H, parting": 0.99, "H–C, forming": 1.87, "Ru–O, forming": 2.7}, "bader_charge_of_the_gas's_atoms_at_its_end_e": 0.73, "barrier_eV": {"r²SCAN+rVV10": 1.07, "rev-vdW-DF2": 1.01, "optB88-vdW": 1.0, "HSE06-D3(BJ)": 1.14, "ωB97M-V": 1.27, "spread": "0.27 eV (25%)"}, "top_eV": {"r²SCAN+rVV10": 0.46, "rev-vdW-DF2": 0.47, "optB88-vdW": 0.22, "HSE06-D3(BJ)": 0.44, "ωB97M-V": 0.63, "spread": "0.41 eV (89%)"}, "reaction_energy_eV": {"r²SCAN+rVV10": -0.94, "rev-vdW-DF2": -0.77, "optB88-vdW": -1.09, "HSE06-D3(BJ)": -0.95, "ωB97M-V": -1.05, "spread": "0.32 eV (34%)"}, "vibrations": "calculated", "log10_prefactor_per_second_at_250_C": 13.0, "notes_on_the_results": {"doubts": ["By r²SCAN+rVV10 at 250 °C its product mostly falls back, so its rate rests on the assumed further step, and would be higher if that is quicker.", "Its saddle is very loose, or another motion's.", "Its reaction energy is that of a lower form of the product, to which no way was calculated."]}}, "log10_rate_of_the_fastest_reaction_per_site_per_second": {"r²SCAN+rVV10": [-6.7, -6.1, -7.2], "rev-vdW-DF2": [-6.9, -7.6, -8.6], "optB88-vdW": [-4.0, -4.6, -6.1], "HSE06-D3(BJ)": [-6.5, -6.0, -7.2], "ωB97M-V": [-8.8, -7.3, -6.6], "spread": [4.8, 3.0, 2.5]}, "other_reactions": [{"equation": "Ru(tmm)(CO)₃ → Ru(tmm)(CO)₂* + CO", "r²SCAN+rVV10": {"reaction_energy_with_the_by_product_in_the_gas_eV": 1.17}}]}}, "inhibitor_on_the_clean_surfaces": {"Ru(0001)": {"cell": "1.01 nm², 64 atoms before the gas, 3×3 k-points and 540 eV", "whole_molecule": {"held_by": "1 bond between its O and the face's Ru", "shortest_distances_Å": {"its O to the face's Ru": 2.15}, "its_most_stretched_bond": "O–H, by 4%", "bader_charge_of_the_bound_molecule_e": -0.04, "binding_energy_eV": {"r²SCAN+rVV10": -1.11, "rev-vdW-DF2": -0.92, "optB88-vdW": -0.95, "spread": "0.19 eV (17%)"}, "vibrations": "calculated", "desorption": {"log10_prefactor_per_second_at_250_C": 16.7, "log10_rate_constant_per_second": {"r²SCAN+rVV10": [4.2, 6.6, 8.2], "rev-vdW-DF2": [6.4, 8.4, 9.7], "optB88-vdW": [6.1, 8.1, 9.5], "spread": [2.2, 1.8, 1.5]}}}, "fastest_reaction_by_r²SCAN+rVV10_at_250_C": {"equation": "AcOH → OAc* + H*, by O–H scission", "doubts": ["Some of these results are doubtful; see the notes after them."], "sort": "scission of its O–H bond", "lengths_at_its_top_Å": {"O–H, parting": 1.25}, "bader_charge_of_the_gas's_atoms_at_its_end_e": -0.89, "barrier_eV": {"r²SCAN+rVV10": 0.39, "rev-vdW-DF2": 0.41, "optB88-vdW": 0.44, "spread": "0.05 eV (13%)"}, "vibrations": "calculated and estimated", "log10_prefactor_per_second_at_250_C": 12.8, "notes_on_the_results": {"doubts": ["Its reaction energy is that of a lower form of the product, to which no way was calculated."]}}, "log10_rate_of_the_fastest_reaction_per_site_per_second": {"r²SCAN+rVV10": [5.5, 5.5, 5.4], "rev-vdW-DF2": [5.5, 5.5, 5.4], "optB88-vdW": [5.5, 5.5, 5.4], "spread": [0.0, 0.0, 0.0]}, "other_reactions": [{"equation": "AcOH → C₂H₃O₂* + H*, by C–H scission", "doubts": ["Some of these results are doubtful; see the notes after them."], "notes_on_the_results": {"doubts": ["Its reaction energy is that of a lower form of the product, to which no way was calculated."]}}]}, "SiOCH": {"cell": "1.45 nm², 109 atoms before the gas, 1×1 k-points and 540 eV", "doubts": ["Some of these results are doubtful; see the notes after them."], "whole_molecule": {"held_by": "1 hydrogen bond between its O and the face's H and 1 hydrogen bond between its H and the face's O", "shortest_distances_Å": {"its O to the face's H": 1.76, "its H to the face's O": 1.98}, "bader_charge_of_the_bound_molecule_e": 0.01, "binding_energy_eV": {"r²SCAN+rVV10": -0.85, "rev-vdW-DF2": -0.79, "optB88-vdW": -0.95, "HSE06-D3(BJ)": -0.86, "ωB97M-V": -0.85, "spread": "0.16 eV (19%)"}, "vibrations": "calculated", "desorption": {"log10_prefactor_per_second_at_250_C": 17.1, "log10_rate_constant_per_second": {"r²SCAN+rVV10": [8.2, 9.9, 11.1], "rev-vdW-DF2": [8.9, 10.5, 11.5], "optB88-vdW": [7.0, 8.9, 10.2], "HSE06-D3(BJ)": [8.1, 9.9, 11.0], "ωB97M-V": [8.2, 9.9, 11.1], "spread": [1.9, 1.6, 1.3]}}}, "fastest_reaction_by_r²SCAN+rVV10_at_250_C": {"equation": "OH* + AcOH → OAc* + H₂O", "sort": "condensation of its O–H with the face's O–H group", "lengths_at_its_top_Å": {"O–H, parting": 1.18, "Si–O, parting": 1.8, "H–O, forming": 1.21, "Si–O, forming": 1.83}, "barrier_eV": {"r²SCAN+rVV10": 0.83, "rev-vdW-DF2": 0.84, "optB88-vdW": 0.92, "HSE06-D3(BJ)": 0.91, "ωB97M-V": 0.94, "spread": "0.11 eV (13%)"}, "reaction_energy_with_the_by_product_in_the_gas_eV": {"r²SCAN+rVV10": 0.08, "rev-vdW-DF2": 0.09, "optB88-vdW": 0.02, "HSE06-D3(BJ)": 0.06, "ωB97M-V": 0.04, "spread": "0.07 eV"}, "desorption_barrier_of_the_by_product_eV": {"r²SCAN+rVV10": 0.4, "rev-vdW-DF2": 0.36, "optB88-vdW": 0.4, "HSE06-D3(BJ)": 0.39, "ωB97M-V": 0.37, "spread": "0.04 eV (10%)"}, "vibrations": "calculated", "log10_prefactor_per_second_at_250_C": 11.6}, "log10_rate_of_the_fastest_reaction_per_site_per_second": {"r²SCAN+rVV10": [0.1, 0.1, 0.0], "rev-vdW-DF2": [-0.7, -0.6, -0.5], "optB88-vdW": [0.3, 0.2, 0.2], "HSE06-D3(BJ)": [-0.7, -0.6, -0.5], "ωB97M-V": [-1.2, -1.0, -0.9], "spread": [1.5, 1.2, 1.1]}, "other_reactions": [{"equation": "AcOH → OAc* + H*, by O–H scission, opening one of the face's Si–O bonds", "notes_on_the_results": {"doubts": ["At 250 °C its product mostly falls back."]}}], "notes_on_the_results": {"doubts": ["The search for poses also met a reacted state (AcOH → C₂H₄O₂(CH₃)*, with what it took from the face in brackets) at about -1.0 eV in r²SCAN+rVV10, below the bound molecule and every product on the surface that is given. No path to it is given, so the molecule may be held more firmly than these values and rates suggest."]}}}, "inhibitor_layers": {"Ru(0001)": {"form": "a layer of C₂H₃O₂ from AcOH, held by O–Ru bonds (AcOH → C₂H₃O₂* + ½ H₂)", "molecules_in_the_cell": 12, "molecules_per_nm2": 7.6, "height_Å": 4.6, "bonds_to_the_face": {"O–Ru": {"for_each_molecule": 2.0, "mean_Å": 2.08}}, "share_of_the_face_hidden_from_above": 0.99, "widest_opening_from_above_Å": 0.4, "widest_opening_with_one_missing_Å": 2.1, "energy_of_adding_the_first_eV": {"r²SCAN+rVV10": -1.55, "rev-vdW-DF2": -1.35, "optB88-vdW": -1.44, "spread": "0.20 eV (13%)"}, "loss_by_heat": {"equation": "C₂H₃O₂* → C₂H₃O* + O*", "doubts": ["An acid's layer on a metal may also decompose by C–H scission, which wasn't searched, and so may go far sooner than this.", "Some of these results are doubtful; see the notes after them."], "top_eV": {"r²SCAN+rVV10": 2.78, "rev-vdW-DF2": 2.71, "optB88-vdW": 2.79, "spread": "0.08 eV (3%)"}, "reaction_energy_eV": {"r²SCAN+rVV10": 2.07, "rev-vdW-DF2": 2.01, "optB88-vdW": 2.04, "spread": "0.06 eV (3%)"}, "vibrations": "calculated and estimated", "log10_rate_of_crossing_its_top_per_molecule_per_second": {"r²SCAN+rVV10": [-19.1, -12.9, -8.7], "rev-vdW-DF2": [-18.3, -12.3, -8.2], "optB88-vdW": [-19.3, -13.0, -8.8], "spread": [1.0, 0.7, 0.6]}, "notes_on_the_results": {"doubts": ["By r²SCAN+rVV10 at 250 °C its product mostly falls back, so its rate of crossing is an upper limit on its decomposing by this path.", "In C₂H₃O₂* → C₂H₃O* + O* nothing was followed to the gas. Its products lie where the path ended, which may be far above their lowest places. So the molecule may decompose nearly as fast as it crosses that top."]}}, "loss_by_H₂": {"equation": "C₂H₃O₂* + H₂ → AcOH + H*", "doubts": ["Some of these results are doubtful; see the notes after them."], "reaction_energy_with_the_by_product_in_the_gas_eV": {"r²SCAN+rVV10": 1.78, "rev-vdW-DF2": 1.55, "optB88-vdW": 1.76, "spread": "0.23 eV (13%)"}, "vibrations": "calculated", "notes_on_the_results": {"doubts": ["This is of H₂'s binding. The face has rearranged under the bound molecule, in that 1 of its Ru–O bonds parted. The binding includes that, and no barrier to it was searched for."]}}}, "SiOCH": {"form": "a layer of C₂H₃O₂ from AcOH, held by O–Si bonds, in place of some of the face's OH (AcOH + OH* → C₂H₃O₂* + H₂O)", "doubts": ["Some of these results are doubtful; see the notes after them."], "molecules_in_the_cell": 1, "molecules_per_nm2": 0.7, "height_Å": 2.2, "bonds_to_the_face": {"O–Si": {"for_each_molecule": 1.0, "mean_Å": 1.66}}, "share_of_the_face_hidden_from_above": 0.12, "widest_opening_from_above_Å": 12.2, "face's_protons_left_in_the_cell": {"O–H": 1}, "energy_of_adding_the_first_eV": {"r²SCAN+rVV10": 0.01, "rev-vdW-DF2": 0.06, "optB88-vdW": -0.03, "HSE06-D3(BJ)": 0.01, "ωB97M-V": -0.04, "spread": "0.10 eV"}, "loss_by_H₂": {"equation": "C₂H₃O₂* + H₂ → AcOH + H*", "reaction_energy_with_the_by_product_in_the_gas_eV": {"r²SCAN+rVV10": 1.08, "rev-vdW-DF2": 0.92, "optB88-vdW": 1.07, "HSE06-D3(BJ)": 0.93, "ωB97M-V": 1.06, "spread": "0.16 eV (15%)"}, "vibrations": "calculated"}, "notes_on_the_results": {"doubts": ["The layer that we call full hides 12% of the face, not counting the face's own groups, and has an opening 12.2 Å wide. Molecules in another form might fill that."]}}}, "precursor_on_a_full_layer": {"Ru(0001)": {"cell": "1.57 nm², with 184 atoms in the slab and its layer, 2×2 k-points and a cutoff of 540 eV", "whole_molecule": {"held_by": "no bond or hydrogen bond, going by distances", "shortest_distances_Å": {"its O to an inhibitor's H": 2.69}, "height_of_its_Ru_above_the_undisturbed_layer's_highest_heavy_atom_Å": 4.0, "bader_charge_of_the_bound_molecule_e": -0.01, "binding_energy_eV": {"r²SCAN+rVV10": -0.39, "rev-vdW-DF2": -0.3, "optB88-vdW": -0.48, "spread": "0.18 eV (46%)"}, "vibrations": "estimated", "desorption": {"log10_rate_constant_per_second": {"r²SCAN+rVV10": ["at once", "at once", "at once"], "rev-vdW-DF2": ["at once", "at once", "at once"], "optB88-vdW": ["at once", "at once", "at once"]}}}, "fastest_reaction_by_r²SCAN+rVV10_at_250_C": {"equation": "[C₂H₃O₂]* + Ru(tmm)(CO)₃ → [C₂H₃O₂]Ru(tmm)(CO)₂* + CO, where the inhibitor's group is in square brackets", "doubts": ["Some of these results are doubtful; see the notes after them."], "sort": "an attack at a lone pair of the inhibitor's O", "lengths_at_its_top_Å": {"Ru–C, parting": 2.69, "Ru–O, forming": 2.68}, "barrier_eV": {"r²SCAN+rVV10": 2.38, "rev-vdW-DF2": 2.35, "optB88-vdW": 2.26, "spread": "0.12 eV (5%)"}, "reaction_energy_with_the_by_product_in_the_gas_eV": {"r²SCAN+rVV10": 1.54, "rev-vdW-DF2": 1.6, "optB88-vdW": 1.37, "spread": "0.23 eV (15%)"}, "desorption_barrier_of_the_by_product_eV": {"r²SCAN+rVV10": 0.13, "rev-vdW-DF2": 0.12, "optB88-vdW": 0.18, "spread": "0.06 eV (46%)"}, "vibrations": "estimated", "log10_prefactor_per_second_at_250_C": 12.8, "notes_on_the_results": {"doubts": ["Its saddle wasn't followed down to the reactants and the products."]}}, "log10_rate_of_the_fastest_reaction_per_site_per_second": {"r²SCAN+rVV10": [-24.2, -19.8, -16.7], "rev-vdW-DF2": [-24.9, -20.3, -17.2], "optB88-vdW": [-21.7, -17.7, -15.0], "spread": [3.2, 2.6, 2.2]}}, "SiOCH": {"cell": "1.45 nm², with 114 atoms in the slab and its layer, 1×1 k-points and a cutoff of 540 eV", "whole_molecule": {"held_by": "no bond or hydrogen bond, going by distances", "shortest_distances_Å": {"its H to the face's Si": 2.95}, "height_of_its_Ru_above_the_undisturbed_layer's_highest_heavy_atom_Å": 1.2, "bader_charge_of_the_bound_molecule_e": 0.0, "binding_energy_eV": {"r²SCAN+rVV10": -0.52, "rev-vdW-DF2": -0.46, "optB88-vdW": -0.68, "HSE06-D3(BJ)": -0.59, "ωB97M-V": -0.56, "spread": "0.22 eV (42%)"}, "vibrations": "estimated", "desorption": {"log10_rate_constant_per_second": {"r²SCAN+rVV10": [12.7, "at once", "at once"], "rev-vdW-DF2": ["at once", "at once", "at once"], "optB88-vdW": [10.8, 12.1, 13.0], "HSE06-D3(BJ)": [11.9, 13.0, "at once"], "ωB97M-V": [12.2, "at once", "at once"]}}}, "fastest_reaction_by_r²SCAN+rVV10_at_250_C": {"equation": "Ru(tmm)(CO)₃ → Ru(tmm)(CO)₂* + CO", "doubts": ["Some of these results are doubtful; see the notes after them."], "sort": "loss of its CO to the gas", "lengths_at_its_top_Å": {"Ru–C, parting": 2.79, "Ru–O, forming": 2.71}, "barrier_eV": {"r²SCAN+rVV10": 1.74, "rev-vdW-DF2": 1.74, "optB88-vdW": 1.65, "HSE06-D3(BJ)": 1.78, "ωB97M-V": 1.58, "spread": "0.20 eV (11%)"}, "reaction_energy_with_the_by_product_in_the_gas_eV": {"r²SCAN+rVV10": 1.08, "rev-vdW-DF2": 1.15, "optB88-vdW": 0.9, "HSE06-D3(BJ)": 1.02, "ωB97M-V": 0.75, "spread": "0.40 eV (37%)"}, "desorption_barrier_of_the_by_product_eV": {"r²SCAN+rVV10": 0.14, "rev-vdW-DF2": 0.12, "optB88-vdW": 0.19, "HSE06-D3(BJ)": 0.17, "ωB97M-V": 0.16, "spread": "0.07 eV (50%)"}, "vibrations": "estimated", "log10_prefactor_per_second_at_250_C": 13.3, "notes_on_the_results": {"doubts": ["Its saddle wasn't followed down to the reactants and the products."]}}, "log10_rate_of_the_fastest_reaction_per_site_per_second": {"r²SCAN+rVV10": [-15.5, -12.6, -10.6], "rev-vdW-DF2": [-16.3, -13.3, -11.2], "optB88-vdW": [-12.6, -10.3, -8.7], "HSE06-D3(BJ)": [-15.2, -12.4, -10.5], "ωB97M-V": [-13.2, -10.8, -9.1], "spread": [3.7, 3.0, 2.5]}, "other_reactions": [{"equation": "O–H* + Ru(tmm)(CO)₃ → O–Ru(CO)₃(tmm·H)*", "notes_on_the_results": {"doubts": ["At 250 °C its product mostly falls back."]}}, {"equation": "[C₂H₃O₂]* + Ru(tmm)(CO)₃ → [C₂H₃O₂]Ru(tmm)(CO)₂* + CO, where the inhibitor's group is in square brackets", "doubts": ["Some of these results are doubtful; see the notes after them."], "r²SCAN+rVV10": {"reaction_energy_with_the_by_product_in_the_gas_eV": 1.36}, "notes_on_the_results": {"doubts": ["Its saddle wasn't followed down to the reactants and the products."]}}]}}, "precursor_on_a_layer_with_one_molecule_missing": {"Ru(0001)": {"cell": "1.57 nm², with 177 atoms in the slab and its layer, 2×2 k-points and a cutoff of 540 eV", "doubts": ["Some of these results are doubtful; see the notes after them."], "whole_molecule": {"held_by": "no bond or hydrogen bond, going by distances", "shortest_distances_Å": {"its C to an inhibitor's H": 2.66}, "height_of_its_Ru_above_the_undisturbed_layer's_highest_heavy_atom_Å": 2.7, "bader_charge_of_the_bound_molecule_e": -0.02, "binding_energy_eV": {"r²SCAN+rVV10": -0.47, "rev-vdW-DF2": -0.32, "optB88-vdW": -0.59, "spread": "0.27 eV (57%)"}, "vibrations": "estimated", "desorption": {"log10_rate_constant_per_second": {"r²SCAN+rVV10": ["at once", "at once", "at once"], "rev-vdW-DF2": ["at once", "at once", "at once"], "optB88-vdW": [11.9, 13.0, "at once"]}}}, "fastest_reaction_by_r²SCAN+rVV10_at_250_C": {"equation": "Ru(tmm)(CO)₃ → C₇H₅O₃Ru* + H*, by C–H scission", "doubts": ["Some of these results are doubtful; see the notes after them."], "sort": "scission of one of its C–H bonds", "lengths_at_its_top_Å": {"C–H, parting": 1.56}, "barrier_eV": {"r²SCAN+rVV10": 1.99, "rev-vdW-DF2": 2.15, "optB88-vdW": 2.32, "spread": "0.33 eV (17%)"}, "top_eV": {"r²SCAN+rVV10": 1.52, "rev-vdW-DF2": 1.83, "optB88-vdW": 1.74, "spread": "0.31 eV (20%)"}, "reaction_energy_eV": {"r²SCAN+rVV10": 1.07, "rev-vdW-DF2": 1.43, "optB88-vdW": 1.35, "spread": "0.36 eV (34%)"}, "vibrations": "estimated", "log10_prefactor_per_second_at_250_C": 11.5, "notes_on_the_results": {"doubts": ["By r²SCAN+rVV10 at 250 °C its H could return within a second, so its rate holds only if that H is carried off."]}}, "log10_rate_of_the_fastest_reaction_per_site_per_second": {"r²SCAN+rVV10": [-18.5, -15.4, -13.2], "rev-vdW-DF2": [-22.2, -18.3, -15.7], "optB88-vdW": [-21.0, -17.2, -14.5], "spread": [3.7, 2.9, 2.5]}, "other_reactions": [{"equation": "[C₂H₃O₂]* + Ru(tmm)(CO)₃ → [C₂H₃O₂]Ru(tmm)(CO)₂* + CO, where the inhibitor's group is in square brackets", "doubts": ["Its by-product was started where a simple model of dispersion holds it well, so it may bind more strongly elsewhere on the surface.", "Some of these results are doubtful; see the notes after them."], "r²SCAN+rVV10": {"reaction_energy_with_the_by_product_in_the_gas_eV": 1.53}, "notes_on_the_results": {"doubts": ["Its saddle wasn't followed down to the reactants and the products."]}}], "notes_on_the_results": {"doubts": ["The search moved inhibitors by up to 2.1 Å across the face, and the energies include that. No barrier to those moves was calculated, so the layer may block more than this shows."]}}, "SiOCH": "The cell holds one molecule, so this is the clean surface."}, "comparison": {"about": "These are calculated steps on ideal slabs, and no forecast of whether or where a film grows, even where the methods agree. A rule that we built on such steps called 22 of 50 published cases of selective deposition rightly (44%), where always saying “no selectivity” gets 25. What follows comes from the same states as the rates above. The precursor's uptake is how often an empty site gains it for at least a second. Where the bound molecule stays that long, every collision is assumed to count, less any that a calculated saddle before that state turns back. Otherwise it's the collisions times the chance of its likeliest reaction that leaves its central atom there. It has a range where a product can fall back or carry that atom off, or where the whole molecule, if it ignored its neighbours, would fill most sites but leaves within a second, as the further step that uses that state up takes a second or no time. Where r²SCAN+rVV10 has a by-product leave within that second, its calculated exit is the further step, and gives no range. By our own criterion the inhibitor stays where a lone molecule takes the layer's form within 100 s at 100 Pa, and then can't return to the gas within a second. A form that loses an H to a metal, or an acidic one to a bare metallic nitride's N or a metal's adsorbed O (whose hop to the metal is assumed), stays instead unless it's over 0.2 eV uphill in free energy, with that H adsorbed or gone as H₂ at 0.1 Pa, and always where we lack the H's energy. The layer is then taken to be complete, unless heat removes one of its molecules, or takes one over the top of a scission on a metal (other than a β hydrogen's), within a second, which may only thin it, and the precursor then has no rate. Nor has it where a form that wouldn't last crosses such a top, or loses one of two fragments other than H, sooner than it returns to the gas. Otherwise, where no form stays the surface is taken to be clean, though a few molecules may still break there, and where only another form does, whose layer wasn't calculated, the precursor has no rate. A layer is full by our own cut-off on what a further molecule gains, and a missing molecule's site is as it was before the inhibitor came. Further bonds, cross-links and reactions of a molecule's leftover ligands are left out, and only a few sorts of loss were searched. A form that has given off a by-product is assumed not to return, though on a hydroxylated oxide it might, by taking a neighbouring OH's proton.", "the_inhibitor's_fate": {"Ru(0001)": {"note": "These leave out a possible way of decomposing, which wasn't searched.", "r²SCAN+rVV10": ["stays", "stays", "stays"], "rev-vdW-DF2": ["stays", "stays", "stays"], "optB88-vdW": ["stays", "stays", "stays"]}, "SiOCH": {"note": "These leave out its decomposition, which has no calculated rate.", "r²SCAN+rVV10": ["stays", "stays", "stays"], "rev-vdW-DF2": ["stays", "stays", "stays"], "optB88-vdW": ["stays", "stays", "stays"], "HSE06-D3(BJ)": ["stays", "stays", "stays"], "ωB97M-V": ["stays", "stays", "stays"]}}, "log10_of_the_precursor's_uptake_on_Ru(0001)_over_that_on_SiOCH": {"without the inhibitor": {"r²SCAN+rVV10": [11.0, 10.3, "8.9 to 11.4"], "rev-vdW-DF2": [11.2, "9.9 to 11.8", "9.0 to 12.7"], "optB88-vdW": [8.2, "7.5 to 8.8", "7.0 to 10.2"], "spread": [3.0, 3.0, 2.5]}}, "at_250_C": {"the inhibitor": "By r²SCAN+rVV10, on Ru(0001) the inhibitor stays, and on SiOCH it stays. On Ru(0001) the layer may decompose far sooner than calculated, by a scission that wasn't searched. On SiOCH the layer that we call full hides only 12% of the face, not counting any groups of the face's own. On SiOCH no rate is given for the layer's loss by heat. The film's own surface is like Ru(0001), so in this model further doses of the inhibitor would fare on the film as they do there.", "without the inhibitor": "By r²SCAN+rVV10, on Ru(0001) the precursor binds by 4.2 eV and stays, and is assumed to be taken up at every collision, which is an upper limit, as any barrier on its way in is left out. On Ru(0001) its bound state already has a bond far longer than in the gas, and so is partly reacted. On SiOCH the precursor is taken up by reacting (O–H* + Ru(tmm)(CO)₃ → O–Ru(CO)₃(tmm·H)*), at about 10^-6 s⁻¹. On SiOCH that reaction may have an easier way than the one that is given, so the rate may be too low. Its calculated uptake is at least tenfold faster on Ru(0001) by all 3 methods."}}, "run_times": {"about": "Measured hours of all the calculations that this pair draws on, most of which other records share. A card is a GPU.", "programs": ["dft", "dft", "PET-MAD-S 1.6.0", "dft-python", "simple-dftd3 1.7"], "r²SCAN+rVV10": {"core_hours": 1579.14, "card_hours": 0.59}, "rev-vdW-DF2": {"core_hours": 257.1}, "optB88-vdW": {"core_hours": 267.39}, "HSE06-D3(BJ)": {"core_hours": 2.2, "card_hours": 0.18}, "ωB97M-V": {"core_hours": 5.45, "card_hours": 0.37}, "searches, and other runs": {"core_hours": 808.88, "card_hours": 0.27}}}